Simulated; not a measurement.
{"formula": "Zr2Rh2BiSb", "space_group": "Pm", "property": "electric field gradients and quadrupole couplings", "method": {"name": "r²SCAN", "program": "dft", "known_error": "In our tests on 74 crystals, 83 quadrupole couplings of various elements lay typically 10% from the measured ones, and within 25% four times in five, though small ones can be far off."}, "notes": ["The gradients are for atoms at rest. Vzz is the tensor's principal value of largest size. A coupling is the size of eQVzz/h, for the isotope's tabulated quadrupole moment Q (Stone, IAEA, INDC(NDS)-0833, 2021, and for Bi arXiv:2503.19488). A site's number counts its element's sites in the structure's order. The gradients are calculated with harder PAW data than usual, which can change the gradients at elements other than Bi by about a tenth.", "Spin–orbit coupling is left out, which can move the gradients at and beside Bi and Sb. In our tests it moved some heavy elements' by next to nothing, and Bi's in Bi₂Se₃ by over half."], "caution": "Some of these results are doubtful; see the notes after them.", "structure": {"cell": {"a": 11.001, "b": 4.489, "c": 11.008, "beta": 109.49}, "sites": [["Zr", "1a", 0, 0, 0], ["Zr", "1a", 0.2469, 0, 0.751], ["Zr", "1a", 0.4973, 0, 0.5025], ["Zr", "1a", 0.749, 0, 0.2564], ["Zr", "1b", 0.1233, 0.5, 0.3808], ["Zr", "1b", 0.374, 0.5, 0.1274], ["Zr", "1b", 0.6212, 0.5, 0.8754], ["Zr", "1b", 0.8747, 0.5, 0.6269], ["Rh", "1a", 0.002, 0, 0.7516], ["Rh", "1a", 0.2466, 0, 0.5059], ["Rh", "1a", 0.5029, 0, 0.257], ["Rh", "1a", 0.7479, 0, 0.0019], ["Rh", "1b", 0.1245, 0.5, 0.1226], ["Rh", "1b", 0.3694, 0.5, 0.8734], ["Rh", "1b", 0.6183, 0.5, 0.6232], ["Rh", "1b", 0.8742, 0.5, 0.3834], ["Bi", "1a", 0.2483, 0, 0.2532], ["Bi", "1a", 0.4979, 0, 0.0028], ["Bi", "1a", 0.7484, 0, 0.7513], ["Bi", "1b", 0.8741, 0.5, 0.1286], ["Sb", "1a", 0.9983, 0, 0.5031], ["Sb", "1b", 0.1236, 0.5, 0.8762], ["Sb", "1b", 0.3723, 0.5, 0.6271], ["Sb", "1b", 0.6235, 0.5, 0.3784]], "relaxed_in": "r²SCAN", "starting_structure": "a calculated one from the Open Quantum Materials Database"}, "values": {"sites": {"Zr1": {"Vzz_1e21_V_per_m2": 0.71, "asymmetry": 0.25, "isotope": "91Zr", "quadrupole_coupling_size_MHz": 3.03, "highest_NQR_line_MHz": 0.898}, "Zr2": {"Vzz_1e21_V_per_m2": 0.68, "asymmetry": 0.2, "isotope": "91Zr", "quadrupole_coupling_size_MHz": 2.91, "highest_NQR_line_MHz": 0.866}, "Zr3": {"Vzz_1e21_V_per_m2": 1.27, "asymmetry": 0.35, "isotope": "91Zr", "quadrupole_coupling_size_MHz": 5.39, "highest_NQR_line_MHz": 1.58}, "Zr4": {"Vzz_1e21_V_per_m2": -0.26, "asymmetry": 0.85, "isotope": "91Zr", "quadrupole_coupling_size_MHz": 1.09, "highest_NQR_line_MHz": 0.296}, "Zr5": {"Vzz_1e21_V_per_m2": 0.42, "asymmetry": 0.04, "isotope": "91Zr", "quadrupole_coupling_size_MHz": 1.79, "highest_NQR_line_MHz": 0.536}, "Zr6": {"Vzz_1e21_V_per_m2": -1.2, "asymmetry": 0.34, "isotope": "91Zr", "quadrupole_coupling_size_MHz": 5.11, "highest_NQR_line_MHz": 1.5}, "Zr7": {"Vzz_1e21_V_per_m2": -0.56, "asymmetry": 0.53, "isotope": "91Zr", "quadrupole_coupling_size_MHz": 2.37, "highest_NQR_line_MHz": 0.679}, "Zr8": {"Vzz_1e21_V_per_m2": -0.69, "asymmetry": 0.07, "isotope": "91Zr", "quadrupole_coupling_size_MHz": 2.95, "highest_NQR_line_MHz": 0.885}, "Rh1": {"Vzz_1e21_V_per_m2": 1.87, "asymmetry": 0.07}, "Rh2": {"Vzz_1e21_V_per_m2": 1.76, "asymmetry": 0.12}, "Rh3": {"Vzz_1e21_V_per_m2": -2.15, "asymmetry": 0.93}, "Rh4": {"Vzz_1e21_V_per_m2": 0.34, "asymmetry": 0.11}, "Rh5": {"Vzz_1e21_V_per_m2": -1.82, "asymmetry": 0.05}, "Rh6": {"Vzz_1e21_V_per_m2": -1.89, "asymmetry": 0.98}, "Rh7": {"Vzz_1e21_V_per_m2": 2.06, "asymmetry": 0.95}, "Rh8": {"Vzz_1e21_V_per_m2": 1.87, "asymmetry": 0.06}, "Bi1": {"Vzz_1e21_V_per_m2": 2.24, "asymmetry": 0.05, "Vzz_axis": "at 89° to its shortest bond (to Rh)", "isotope": "209Bi", "quadrupole_coupling_size_MHz": 22.8, "highest_NQR_line_MHz": 3.8}, "Bi2": {"Vzz_1e21_V_per_m2": 2.56, "asymmetry": 0.74, "Vzz_axis": "at 78° to its shortest bond (to Rh)", "isotope": "209Bi", "quadrupole_coupling_size_MHz": 26.2, "highest_NQR_line_MHz": 4.16}, "Bi3": {"Vzz_1e21_V_per_m2": -1.06, "asymmetry": 0.42, "Vzz_axis": "at 16° to its shortest bond (to Rh)", "isotope": "209Bi", "quadrupole_coupling_size_MHz": 10.8, "highest_NQR_line_MHz": 1.78}, "Bi4": {"Vzz_1e21_V_per_m2": 3.34, "asymmetry": 0.56, "Vzz_axis": "towards a neighbouring Rh", "isotope": "209Bi", "quadrupole_coupling_size_MHz": 34.1, "highest_NQR_line_MHz": 5.53}, "Sb1": {"Vzz_1e21_V_per_m2": -0.55, "asymmetry": 1.0, "isotope": "121Sb", "quadrupole_coupling_size_MHz": 7.17, "highest_NQR_line_MHz": 1.9}, "Sb2": {"Vzz_1e21_V_per_m2": -1.18, "asymmetry": 0.05, "isotope": "121Sb", "quadrupole_coupling_size_MHz": 15.5, "highest_NQR_line_MHz": 4.63}, "Sb3": {"Vzz_1e21_V_per_m2": 0.9, "asymmetry": 0.42, "isotope": "121Sb", "quadrupole_coupling_size_MHz": 11.9, "highest_NQR_line_MHz": 3.45}, "Sb4": {"Vzz_1e21_V_per_m2": 1.24, "asymmetry": 0.57, "isotope": "121Sb", "quadrupole_coupling_size_MHz": 16.3, "highest_NQR_line_MHz": 4.63}}}, "ground_state": {"method": "r²SCAN", "program": "dft", "energy_above_hull_meV_per_atom": 1, "magnetic_order": "none"}, "notes_on_the_results": {"notes": ["By Löwdin's projections, Bi1's p orbital along the axis of Vzz holds 1.22 electrons, and the two across it 1.22 each on average; Bi2's p orbital along the axis of Vzz holds 1.21 electrons, and the two across it 1.22 each on average; Bi4's p orbital along the axis of Vzz holds 1.22 electrons, and the two across it 1.22 each on average. These counts move charge from anions to cations, so they compare only between sites with like neighbours, and to about 0.03 electron. In our tests an imbalance of under 0.2 electron followed the gradient poorly.", "Where the asymmetry is near 1, Vzz's sign and axis say little.", "The remaining notes are on the crystal's structure and ground state.", "Spin–orbit coupling narrows the gap in r²SCAN little, if at all. In our tests on such compounds of Pb, Bi or Po, that gap was typically 20 to 30% narrower than HSE06's, which may itself be too wide."]}, "run_times": {"this_property": ["r²SCAN single point with electric field gradients (24 atoms, 84 k-points, 800 eV cutoff): 96 s on 16 vCPUs (AMD EPYC).", "r²SCAN single point (24 atoms, 84 k-points): 54 s on 16 vCPUs (AMD EPYC).", "Together these used 40 vCPU-minutes."]}}